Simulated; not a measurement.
{"property": "capture of carriers at a defect's level", "host": "rock-salt MgO", "formula": "MgO", "space_group": "Fm-3m", "defect": "B on a site of Mg", "symbol": "B_Mg", "level": "(+1/0)", "series": ["Capture at the levels of B_Mg in rock-salt MgO", "Capture at the (+1/0) level of B_Mg in rock-salt MgO, alone and with a neighbouring defect", "Capture at the (+1/0) level of defects on a site of Mg in rock-salt MgO", "Capture at the (+1/0) level of B on a cation's site, in several hosts"], "method": "Every value is calculated by DFT, and not measured, in our plane-wave PAW DFT code. Each is under its method's name: the screened hybrid HSE06; DD-r²SCAN, which is r²SCAN with a share of 1/ε∞ = 0.333 of unscreened exact exchange; the middle-range hybrid HISS; or plain r²SCAN, whose gap is too narrow. The cell has 160 sites, on r²SCAN's lattice, with one mean-value k-point and smooth cutoffs centred on 510 eV (HSE06 and HISS) and 540 eV (DD-r²SCAN and r²SCAN). Each charge's start came from a search of many sites, shapes and spins in r²SCAN and HSE06, on an earlier build. HSE06 relaxed those starts. To find two states that a downhill path joins, one charge's structure is then given the other charge and relaxed. Each method relaxed both states at those spins, and followed each along the line through the minima, with closed shells kept unpolarised. Lower electronic states were searched for at both minima's structures, and not at the other points. The points take a looser SCF tolerance than the default, which moved a test's energy by under 0.2 meV. Where the carrier leaves its orbital on the defect, the difference of the two curves is extended as a straight line. Levels have Kumagai and Oba's correction (Phys. Rev. B 89, 195205), and count from that method's own band edges. The ions beyond the cell are added, as a second vibration that a point charge displaces, to the relaxation energies, Huang–Rhys factors, light, barriers and cross-sections. Cross-sections follow Alkauskas, Yan and Van de Walle (Phys. Rev. B 90, 075202), on each method's anharmonic curves. All take HSE06's electron–phonon coupling with the bands within 26 meV of the edge, uncorrected for the cell's charge, and a point charge's Sommerfeld factor at HSE06's harmonic mean mass. That analysis is by our own code. There is no spin–orbit coupling, dispersion term, vibrational entropy or narrowing of the gap by vibrations.", "lab_check": {"result": "This kind missed most of the marks that were set before it was compared with measurements. Only its levels passed. The figures are HSE06's, mostly for Si, Ge and GaN, and no gate oxide or silicon nitride was checked.", "levels": "Passed in HSE06 and DD-r²SCAN, and missed in the other two. 55 of 57 were found, and missed by 0.13 eV on average (10% of the gap), and by up to 0.67. DD-r²SCAN's missed by 0.13, HISS's by 0.18 and r²SCAN's by 0.28. Differences within a host missed by 0.14 eV, which is 90% of their mean size, though those over 0.2 eV had the right sign in 93% of pairs. The only three in oxides (Ga₂O₃ and ZnO) were all about 0.4 eV too shallow (34 to 71% of their depth). HSE06's gaps of GaN and AlN are 8% too narrow, and the other hybrids' 5 to 16% too wide. Oxides' gaps may be further off.", "relaxation_energies": "Missed. 20 were too large by 0.17 eV on average (53% of the measured mean), as an offset and not a factor, and the other hybrids' were larger still. In GaN about 0.07 eV of that comes from how the measured ones are defined. Changes within a host were good to 28%, and those over 0.1 eV had the right sign in 96% of pairs. Ten phonon energies were 37% too low, largely as they leave out the ions beyond the cell.", "light": "Missed. All 16 energies were too low, by 0.45 eV on average (17%; DD-r²SCAN's missed by 12% and HISS's by 11%) and by up to 1.3 in ZnO, though changes over 0.2 eV within a host all had the right sign. Ten widths in GaN were within 11% on average, but their order was unreliable.", "cross_sections": "Missed badly. 30 of 44 got a value. The 16 that release under three times their relaxation energy were off by a median factor of 10, and by up to 10⁵. The other 14 were off by a median factor of about 6,000, and by up to 10¹⁰ or more, nearly all too low, as were all 7 at attractive centres.", "barriers": "Missed. The cross-sections' own had a value for only 11, which missed by 0.02 eV on average, or as much as their size. Of the 16 classical barriers on the curves, 8 were under 0.1 eV, and the rest were 0.12 to 2.3 eV. So a high barrier or a small cross-section here doesn't show that the real capture is slow."}, "known_error": "A random sample, of 69 levels of 25 defects, was repeated in HSE06 in a cell about twice as large, at one k-point. In gaps over 2 eV the levels moved by 0.3% of the gap on average, the relaxation energies by 1.5% of their mean and the barriers by 5% of theirs. In narrower gaps those were 1.3%, 7% and 27%, the last mostly in a few cases. Cross-sections typically moved under twofold, but at worst by over 10⁵ (in Ge). By the later, fuller set of those repeats, about one in nine distances between the minima, and one in seven Huang–Rhys factors, moved by 10% or more. Searching 26 crossings in all coordinates changed their barriers by about 20% of their mean, and lowered 5 by over 0.1 eV. In a small cell, VASP's HSE06 repeated 172 sums of the two relaxation energies to 0.3% of their mean in the wider gaps, and to 0.5% in the narrower. In one more it ended in another electronic state, and was 55% higher. A barrier that rests on an extended curve is rough. Searching 61 defects again, with three times the random moves, found a lower state at 7 of their 183 stable charges (4%).", "definitions": "Q is the mass-weighted distance along the straight line from the higher charge's minimum (x = 0) to the lower's (x = 1). A charge's relaxation energy is its energy at the other's structure above its own minimum. Its phonon energy is from the cell's curvature along Q about that minimum, and its Huang–Rhys factor counts the phonons in its relaxation. A barrier on the curves is the least classical energy at which the two states meet, with the carrier at its band's edge. Tunnelling or a crossing off the line can make a real activation energy far lower, and a repulsive centre's field adds to it. Marcus's is (released − λ)²/4λ, for the mean relaxation energy λ, where the two are within twofold. A capture is inverted if it releases more than the final charge's relaxation energy. Light's energies are vertical ones, between the level and that band's edge. They're given where they lie in the gap and both charges keep the carrier on the defect, and don't show that it glows. A width is at half height, for a Gaussian. It takes one vibration along the line for all those in the cell, and so is narrower than they would give wherever soft and stiff ones both take part. A cross-section is for direct capture by many phonons alone, into one final structure, and is the coefficient over √(3kT/m), with the density-of-states mass. It leaves out capture through excited or hydrogen-like states, other vibrations, Auger capture and light, so a real one can be far larger. The carrier is taken to be in its band, though many oxides trap holes by themselves. A host's atom between the sites, with an empty site beside it, has sometimes just swung aside by about 1 Å, with its bonds whole. A small v is a vacancy.", "band_gap_eV": {"HSE06": 6.54, "DD-r²SCAN": 8.62, "HISS": 7.81, "r²SCAN": 5.69}, "level_above_valence_band_eV": {"HSE06": 5.69, "DD-r²SCAN": 6.76, "HISS": 6.38, "r²SCAN": 4.74}, "distance_between_the_minima_u½Å": {"HSE06": 1.49, "DD-r²SCAN": 1.53, "HISS": 1.52, "r²SCAN": 1.48}, "longest_move_of_an_atom_Å": {"HSE06": 0.22, "DD-r²SCAN": 0.22, "HISS": 0.22, "r²SCAN": 0.22}, "part_of_each_relaxation_energy_from_ions_beyond_the_cell_eV": 0.42, "states": [{"charge": 1, "net_spin_μB": 0, "structure_in_HSE06": "One B lies 0.92 Å from a 6-fold site of Mg, with 3 O at 1.40 Å and 3 Mg at 2.43 Å.", "relaxation_energy_eV": {"HSE06": 1.99, "DD-r²SCAN": 2.19, "HISS": 2.17, "r²SCAN": 1.93}, "phonon_energy_meV": {"HSE06": 79, "DD-r²SCAN": 81, "HISS": 81, "r²SCAN": 78}, "Huang_Rhys_factor": {"HSE06": 25.0, "DD-r²SCAN": 26.0, "HISS": 26.0, "r²SCAN": 24.0}}, {"charge": 0, "net_spin_μB": 1, "structure_in_HSE06": "One B lies 0.70 Å from a 6-fold site of Mg, with 3 O at 1.53 Å and 3 Mg at 2.53 Å.", "relaxation_is_a_rough_one_from_an_extended_curve_in": "HSE06, DD-r²SCAN, HISS and r²SCAN", "relaxation_energy_eV": {"HSE06": 1.83, "DD-r²SCAN": 2.07, "HISS": 2.05, "r²SCAN": 1.79}, "phonon_energy_meV": {"HSE06": 77, "DD-r²SCAN": 81, "HISS": 81, "r²SCAN": 76}, "Huang_Rhys_factor": {"HSE06": 23.0, "DD-r²SCAN": 25.0, "HISS": 25.0, "r²SCAN": 23.0}}], "electron_capture": {"reaction": "B_Mg(+1) + e⁻ → B_Mg(0)", "centre": "attractive", "energy_released_eV": {"HSE06": 0.85, "DD-r²SCAN": 1.86, "HISS": 1.43, "r²SCAN": 0.95}, "barrier_rests_on_an_extended_curve_in": "HSE06, DD-r²SCAN, HISS and r²SCAN", "barrier_on_the_curves_eV": {"DD-r²SCAN": 0.01, "HISS": 0.05}, "Marcus's_barrier_eV": {"HSE06": 0.15, "DD-r²SCAN": 0.01, "HISS": 0.05, "r²SCAN": 0.11}, "absorbed_light_that_frees_the_carrier_eV": {"HSE06": 2.84, "DD-r²SCAN": 4.05, "HISS": 3.6, "r²SCAN": 2.89}, "doubts_on_the_cross_section": "A value over 1.2e-13 cm² passes what s-wave scattering allows at 300 K, so it only shows that the capture is very fast.", "direct_multiphonon_cross_section_at_300_K_cm²": {"HSE06": 4.1e-14, "DD-r²SCAN": 2e-12, "HISS": 5.6e-13, "r²SCAN": 1.2e-13}, "its_range_among_the_hybrids_in_decades": 1.7, "in_HSE06": {"coupling_eV_per_u½Å": 0.38, "coupling_taken_at": "B_Mg(0)", "Sommerfeld_factor_at_300_K": 9.9, "coefficient_at_300_K_cm³_per_s": 8.1e-07, "cross_section_cm²": {"150 K": 5.6e-14, "450 K": 4.8e-14}, "its_activation_energy_near_300_K_eV": 0.0}}, "hole_capture": {"reaction": "B_Mg(0) + h⁺ → B_Mg(+1)", "centre": "neutral", "energy_released_eV": {"HSE06": 5.69, "DD-r²SCAN": 6.76, "HISS": 6.38, "r²SCAN": 4.74}, "barrier_on_the_curves_eV": {"DD-r²SCAN": "over 2.5", "HISS": "over 2.5"}, "Marcus's_barrier_eV": {"HSE06": 1.88, "DD-r²SCAN": "over 2.5", "HISS": 2.16, "r²SCAN": 1.11}, "emitted_light_eV": {"HSE06": 3.7, "DD-r²SCAN": 4.57, "HISS": 4.21, "r²SCAN": 2.81}, "its_width_at_0_K_eV": {"HSE06": 0.9, "DD-r²SCAN": 0.95, "HISS": 0.95, "r²SCAN": 0.88}, "direct_multiphonon_cross_section_at_300_K_cm²": {"HSE06": "under 1e-24", "DD-r²SCAN": "under 1e-24", "HISS": "under 1e-24", "r²SCAN": 5e-24}, "in_HSE06": {"coupling_eV_per_u½Å": 0.066, "coupling_taken_at": "B_Mg(0)", "Sommerfeld_factor_at_300_K": 1.0}}, "agreement_between_methods": {"the_level_lies": {"in the gap's upper half": "HSE06, DD-r²SCAN, HISS and r²SCAN"}, "the_lower_barrier_on_the_curves_is": {"the electron's": "HSE06, DD-r²SCAN, HISS and r²SCAN"}, "the_electron's_capture_is": {"not inverted": "HSE06, DD-r²SCAN, HISS and r²SCAN"}, "the_hole's_capture_is": {"inverted": "HSE06, DD-r²SCAN, HISS and r²SCAN"}, "range_of_λ_among_the_hybrids_as_percent_of_its_mean": 11}, "atoms_in_HSE06": {"orbital_that_takes_the_carrier": "By Löwdin's projections at x = 0.5 and one k-point, which can make like atoms differ, it has 53% on B1 (mostly p), and 4% on the half of the atoms that is furthest from the defect.", "bonds_and_near_distances_that_change_most_Å_from_+1_to_0": ["Mg6–O2 2.537 → 2.382", "O3–Mg4 2.532 → 2.378", "Mg5–O1 2.534 → 2.380", "O2–B1 1.400 → 1.534", "O1–B1 1.400 → 1.533", "O3–B1 1.400 → 1.533"], "columns": "atom | place at x = 0, in Å from the defect's middle | move to x = 1, in Å | moments at x = 0 and 1, in μB | Bader charges likewise", "nearest_atoms": ["B1 | 0.00 0.00 0.00 | -0.13 -0.13 0.13 | 0.00 0.52 | 2.40 1.67", "O1 | 1.25 -0.45 0.45 | 0.10 0.02 -0.02 | 0.00 0.06 | -1.72 -1.73", "O2 | -0.45 1.25 0.45 | 0.02 0.10 -0.02 | 0.00 0.06 | -1.72 -1.73", "O3 | -0.45 -0.45 -1.25 | 0.02 0.02 -0.10 | 0.00 0.06 | -1.72 -1.73", "Mg1 | 1.67 -0.55 -1.67 | -0.04 0.03 0.04 | 0.00 0.01 | 1.74 1.74", "Mg2 | -0.55 1.68 -1.67 | 0.03 -0.03 0.03 | 0.00 0.01 | 1.74 1.74", "Mg3 | 1.67 1.68 0.55 | -0.04 -0.04 -0.03 | 0.00 0.01 | 1.74 1.74", "O4 | 1.56 1.57 -1.56 | 0.03 0.04 -0.04 | 0.00 0.00 | -1.73 -1.73", "Mg4 | -0.53 -0.53 -3.78 | 0.01 0.01 0.06 | 0.00 0.01 | 1.74 1.74", "Mg5 | 3.78 -0.53 0.53 | -0.06 0.01 -0.01 | 0.00 0.01 | 1.74 1.74", "Mg6 | -0.54 3.78 0.53 | 0.01 -0.06 -0.01 | 0.00 0.01 | 1.74 1.74"]}, "curves_in_HSE06": {"columns": "x | Q in u½Å | the cell's energy in eV above its own minimum, of B_Mg(+1) | of B_Mg(0). Brackets mark a point that the curve leaves out, as one charge's electrons are changing their state there or before it, and a dash one that wasn't obtained.", "points": ["-1.30 | -1.93 | 2.581 | (3.524)", "-0.94 | -1.39 | 1.387 | (2.344)", "-0.61 | -0.90 | 0.594 | (1.556)", "-0.29 | -0.44 | 0.140 | (1.095)", "0.00 | 0.00 | 0.000 | (0.890)", "0.25 | 0.37 | 0.102 | (0.687)", "0.50 | 0.74 | 0.406 | 0.363", "0.75 | 1.12 | 0.900 | 0.097", "1.00 | 1.49 | 1.567 | 0.000", "1.30 | 1.94 | 2.575 | 0.145", "1.62 | 2.41 | 3.818 | 0.590", "1.96 | 2.92 | 5.354 | 1.379", "2.35 | 3.49 | 7.234 | 2.568"]}, "host_crystal": {"primitive_cell_Å": ["2.1019 -2.1019 0.0000", "-2.1019 0.0000 -2.1019", "2.1019 2.1019 0.0000"], "supercell_matrix": [[1, 4, 5], [-1, -2, 3], [3, -2, -1]], "nearest_image_Å": 12.6, "means_over_directions_in_r²SCAN": {"optical_permittivity": 3.01, "static_permittivity": 9.8, "mean_longitudinal_optical_phonon_meV": 89}, "masses_of_one_band_and_valley_in_HSE06": {"electron": {"density_of_states": 0.36, "harmonic_mean": 0.36}, "hole": {"density_of_states": 2.3, "harmonic_mean": 0.86}}}, "run_times": ["HSE06 relaxation and search for lower electronic states in our DFT code, 3 runs (160 atoms): 18 to 26 s each on one H100.", "HSE06 in our DFT code: both charges' relaxations, the points of both curves, and the searches for lower electronic states (160 atoms): 139 s on one H100.", "HSE06 relaxation of the perfect supercell, and band edges in the primitive cell, in our DFT code (160 atoms): 14 s on one H200.", "HSE06 electron–phonon couplings with the band edges in our DFT code (160 atoms): 86 s on one H100.", "DD-r²SCAN in our DFT code: both charges' relaxations, the points of both curves, and the searches for lower electronic states (160 atoms): 203 s on one H100.", "DD-r²SCAN relaxation of the perfect supercell, and band edges in the primitive cell, in our DFT code (160 atoms): 20 s on one H200.", "HISS in our DFT code: both charges' relaxations, the points of both curves, and the searches for lower electronic states (160 atoms): 275 s on one H100.", "HISS relaxation of the perfect supercell, and band edges in the primitive cell, in our DFT code (160 atoms): 35 s on one H200.", "r²SCAN in our DFT code: both charges' relaxations, the points of both curves, and the searches for lower electronic states (160 atoms): 629 s on 32 vCPUs (AMD EPYC 9755).", "r²SCAN relaxation of the perfect supercell, and band edges in the primitive cell, in our DFT code (160 atoms): 13 s on 32 vCPUs (AMD EPYC)."]}